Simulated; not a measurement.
{"material": "amorphous Ge₃₆As₂₁Te₂₇S₁₆", "family": "selector and phase-change alloys", "design": {"base": "Ge", "second": "Te", "second_percent": 27, "third": "S", "third_percent": 16, "fourth": "As", "fourth_percent": 21}, "nominal_atomic_percent": {"As": 21.0, "Ge": 36.0, "S": 16.0, "Te": 27.0}, "method": "One cell of this glass, which learned potentials quenched from the melt and DFT then relaxed. One cell's values scatter about the glass's. The melts were cooled under a load, which was chosen to bring six trial glasses near their measured densities. So fast a quench leaves more disorder than a real glass has, and the composition may really crystallise or unmix. VASP then calculated the cells in r²SCAN+rVV10 at one k-point, without spin. A cell counts as relaxed if no force is over 0.15 eV/Å. A learned potential proposes how the ions follow a strain or a field, and directions in which it slides are pinned. That can leave one cell's modulus a fifth too high. The moduli are Voigt's averages, an upper bound. Neighbours are counted within 0.4 Å of the sum of their covalent radii but not across four-membered rings, and their means are over the atoms. The mean bond length averages each kind of bond's median. The formation energy is from the elements' crystals and molecules, whose runs had their own cutoff and k-meshes, with no correction. The electrons' responses are plain r²SCAN's. The spectrum is of independent electrons on a finer mesh, with the empty bands raised by HSE06's shift. Tauc's line is fitted where α is 100,000 to 400,000 per cm. The index is at 1550 nm, from that spectrum alone. The index leaves out the defects' absorption, below the Tauc gap or under 0.25 eV in r²SCAN. A nearly gapless cell's index can be a fifth from the others'.", "check_against_measurements": {"summary": "Against measurements on chalcogenide films and glasses, this method's mean error, and its root-mean-square error in a change, were: density 3% low and 4% (32 cases, and 1 with no value); Young's modulus 14% low and 20% (32 cases); index 7% high and 11% (18 cases); dielectric constant κ 4% high and 24% (8 cases, and 2 with no value); Tauc gap 22% low and 29% (27 cases). Over amorphous materials of all sorts, they were 1% high and 2% for 50 bond lengths, and 1% high and 13% for 53 coordination numbers. Between like materials the Tauc gap did no better than predicting no change. There were too few cases to judge dielectric constant κ. No formation energy or thermal conductivity was compared.", "properties": {"density": {"bar": "met", "least_change_taken_as_resolved": "10%"}, "Young's modulus": {"bar": "missed, with an error in a change of 20%, against a bar of 13% and 44% for predicting no change", "least_change_taken_as_resolved": "22%"}, "refractive index": {"bar": "missed, with an error in a change of 11%, against a bar of 3.5% and 22% for predicting no change", "least_change_taken_as_resolved": "13%"}, "mean bond length": {"bar": "missed, with an error in a change of 2.7% among films, against a bar of 2% and 22% for predicting no change", "least_change_taken_as_resolved": "4%"}, "mean coordination number": {"bar": "missed, with an error in a change of 13% (15% among films), against a bar of 10% and 69% for predicting no change", "least_change_taken_as_resolved": "17%"}}, "failed": {"Tauc gap, between like materials": "an error in a change of 29%, against a bar of 9% and 24% for predicting no change"}}, "atoms_in_the_cell": {"As": 20, "Ge": 35, "S": 16, "Te": 26}, "density_g_per_cm3": 4.851, "youngs_modulus_gpa": 31.203, "mean_coordination": 2.928, "mean_bond_length_angstrom": 2.503, "formation_energy_ev_per_atom": -0.004, "bulk_modulus_gpa": 23.669, "shear_modulus_gpa": 12.186, "failures": [], "structure_from_the_learned_potential": {"cubic_cell_side_angstrom": 13.986, "positions_angstrom": {"As": [[6.108, 1.796, 7.434], [10.488, 11.056, 10.579], [4.076, 11.219, 2.753], [12.833, 6.501, 12.732], [6.327, 1.761, 4.939], [11.212, 5.497, 5.596], [3.068, 9.641, 4.377], [8.247, 3.043, 7.565], [10.013, 6.451, 7.572], [8.378, 3.209, 5.061], [1.149, 7.086, 5.274], [7.005, 5.203, 7.71], [7.243, 11.697, 3.716], [7.09, 6.986, 11.494], [13.875, 11.665, 2.96], [3.024, 4.294, 9.478], [1.554, 12.579, 6.772], [13.701, 8.948, 6.086], [11.123, 7.362, 11.166], [13.136, 13.974, 3.605]], "Ge": [[4.387, 4.027, 11.488], [5.099, 5.902, 0.843], [4.389, 1.722, 0.88], [13.581, 5.509, 6.356], [2.026, 12.476, 1.841], [2.304, 2.021, 6.186], [11.383, 13.372, 10.652], [12.917, 8.68, 13.821], [7.496, 13.623, 5.283], [8.895, 10.708, 8.547], [4.832, 9.294, 1.268], [10.237, 12.612, 7.484], [11.692, 3.236, 12.06], [10.035, 11.411, 0.373], [5.524, 11.249, 11.286], [13.84, 7.007, 3.195], [3.789, 10.877, 8.446], [11.243, 4.928, 13.817], [11.596, 5.722, 9.372], [1.044, 10.825, 5.06], [13.897, 4.919, 8.78], [0.236, 9.07, 8.579], [7.175, 6.959, 13.947], [12.353, 9.401, 10.413], [3.105, 6.738, 9.525], [4.402, 10.96, 5.977], [8.504, 13.753, 0.711], [0.601, 0.196, 13.097], [10.68, 13.597, 3.536], [4.636, 7.7, 11.295], [4.576, 4.656, 7.574], [10.837, 0.919, 12.526], [0.071, 2.082, 9.468], [13.434, 13.666, 6.018], [8.782, 10.232, 12.392]], "S": [[7.387, 12.102, 12.084], [2.127, 1.613, 8.456], [9.409, 1.075, 2.465], [2.002, 10.05, 9.579], [10.506, 0.416, 8.849], [1.926, 12.251, 13.621], [12.311, 11.91, 6.855], [0.78, 6.992, 9.579], [3.583, 3.876, 5.742], [8.693, 1.277, 12.989], [11.038, 9.219, 0.816], [10.626, 3.788, 10.125], [9.746, 0.075, 5.64], [13.659, 10.01, 12.183], [4.253, 7.373, 2.309], [7.067, 9.059, 0.911]], "Te": [[11.281, 7.272, 3.645], [6.824, 9.932, 5.658], [3.612, 13.49, 5.417], [6.961, 4.38, 11.352], [4.078, 7.294, 7.211], [0.036, 3.236, 5.055], [0.892, 8.77, 1.552], [3.935, 1.618, 12.289], [13.976, 13.327, 10.444], [12.055, 13.309, 0.28], [4.033, 12.972, 10.046], [0.306, 3.262, 12.099], [8.933, 5.359, 1.0], [9.83, 11.097, 3.191], [2.123, 1.153, 2.113], [5.905, 13.676, 1.398], [3.753, 9.719, 12.808], [0.586, 4.844, 1.881], [3.181, 5.772, 13.053], [6.838, 13.235, 7.762], [10.571, 8.981, 7.284], [12.164, 3.531, 1.849], [5.331, 3.754, 2.241], [12.424, 1.925, 6.969], [7.18, 5.556, 5.097], [5.85, 9.445, 9.415]]}}, "structure_relaxed_by_dft": {"cubic_cell_side_angstrom": 13.915, "positions_angstrom": {"As": [[5.978, 1.729, 7.374], [10.496, 10.958, 10.403], [4.046, 11.122, 2.751], [12.91, 6.466, 12.68], [6.115, 1.692, 4.875], [11.148, 5.353, 5.596], [3.119, 9.61, 4.453], [8.166, 2.98, 7.453], [9.922, 6.272, 7.571], [8.164, 3.177, 4.949], [1.201, 7.059, 5.298], [6.985, 5.169, 7.718], [7.178, 11.423, 3.656], [6.99, 6.84, 11.335], [13.756, 11.557, 3.006], [3.039, 4.313, 9.454], [1.513, 12.565, 6.809], [13.689, 8.922, 6.126], [11.136, 7.314, 11.148], [13.06, 13.881, 3.644]], "Ge": [[4.404, 3.907, 11.429], [5.058, 5.835, 0.803], [4.339, 1.616, 0.816], [13.542, 5.48, 6.366], [1.961, 12.363, 1.851], [2.279, 2.186, 6.28], [11.257, 13.314, 10.555], [12.957, 8.638, 13.76], [7.315, 13.457, 5.148], [8.757, 10.553, 8.482], [4.638, 9.19, 1.169], [10.07, 12.471, 7.372], [11.692, 3.241, 12.024], [10.124, 11.238, 0.286], [5.607, 11.587, 11.805], [13.727, 7.019, 3.272], [3.937, 10.858, 8.425], [11.227, 4.983, 13.745], [11.572, 5.68, 9.352], [1.092, 10.799, 5.087], [13.883, 4.91, 8.773], [0.338, 9.058, 8.588], [7.081, 6.954, 13.779], [12.38, 9.334, 10.342], [3.174, 6.746, 9.551], [4.562, 11.124, 5.909], [8.503, 13.686, 0.591], [0.633, 0.083, 12.938], [10.605, 13.522, 3.585], [4.637, 7.766, 11.263], [4.545, 4.715, 7.543], [10.76, 0.976, 12.438], [13.88, 2.122, 9.415], [13.288, 13.542, 6.054], [8.708, 10.442, 12.131]], "S": [[7.837, 12.452, 11.525], [2.062, 1.596, 8.421], [9.383, 1.041, 2.445], [2.068, 10.119, 9.55], [10.371, 0.381, 8.707], [1.879, 12.035, 13.574], [12.132, 11.755, 6.763], [0.85, 6.995, 9.604], [3.662, 3.861, 5.645], [8.718, 1.553, 13.08], [11.023, 9.108, 0.793], [10.662, 3.691, 10.055], [9.54, 0.048, 5.597], [13.596, 10.033, 12.141], [4.267, 7.267, 2.342], [6.87, 9.092, 0.681]], "Te": [[11.164, 7.218, 3.758], [6.898, 9.741, 5.664], [3.297, 13.858, 5.348], [6.977, 4.226, 11.371], [4.076, 7.314, 7.2], [0.074, 3.151, 5.101], [0.932, 8.759, 1.629], [3.965, 1.443, 12.138], [13.849, 13.201, 10.292], [12.046, 13.297, 0.23], [4.092, 12.972, 9.97], [0.382, 3.127, 12.075], [8.924, 5.491, 0.979], [9.836, 11.022, 3.152], [1.988, 1.157, 1.954], [5.908, 13.515, 1.302], [3.285, 9.358, 12.821], [0.554, 4.899, 1.853], [3.104, 5.512, 13.019], [6.71, 13.109, 7.678], [10.505, 8.802, 7.325], [12.092, 3.553, 1.866], [5.488, 3.605, 2.081], [12.146, 1.846, 6.907], [7.055, 5.598, 5.107], [5.92, 9.59, 9.755]]}}, "run_times": ["melt and quench on a learned NEP in LAMMPS, and an anneal on PET-MAD-S 1.6, 6 runs (97 to 103 atoms): 1,090 to 1,198 s each on 4 vCPUs (AMD EPYC).", "r²SCAN+rVV10 relaxation in VASP, 6 runs (97 to 103 atoms): 465 to 2,453 s each on 16 vCPUs (AMD EPYC, Intel Xeon).", "r²SCAN response to a field in VASP, 3 runs (97 to 103 atoms): 1,507 to 3,159 s each on 16 vCPUs (AMD EPYC, Intel Xeon).", "r²SCAN+rVV10 force constants in VASP, 3 runs (97 to 103 atoms): 477 to 722 s each on 16 vCPUs (AMD EPYC, Intel Xeon).", "r²SCAN+rVV10 elastic constants in VASP, 6 runs (97 to 103 atoms): 840 to 1,421 s each on 16 vCPUs (AMD EPYC, Intel Xeon).", "HSE06 levels in VASP, 4 runs (97 to 103 atoms): 114 to 366 s each on 16 vCPUs (AMD EPYC, Intel Xeon).", "r²SCAN optical spectrum in VASP, 4 runs (97 to 103 atoms): 500 to 706 s each on 16 vCPUs (AMD EPYC, Intel Xeon).", "r²SCAN response to a field in VASP, with no result: 121 s on 16 vCPUs (AMD EPYC)."]}